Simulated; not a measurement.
{"formula": "Cu3(PO4)2", "space_group": "P-1", "property": "Bader charges", "method": {"name": "r²SCAN, with Bader's analysis of the density", "program": "our DFT code", "known_error": "In our tests on over 100 crystals, our DFT code's and VASP's mean charges of an element differed by 0.01 e in the median, and by about 0.3 e at most, in perchlorates, where our DFT code's match a calculation with all the electrons."}, "notes": ["A Bader charge is not an oxidation state: in a salt it's usually smaller, and in an alloy it also counts how the atoms share the space.", "Our own script averages the atoms' charges, and gives any maximum of the density on a bond between two like atoms of a non-metal or metalloid to those atoms.", "The remaining notes are on the crystal's structure and ground state.", "r²SCAN can choose the wrong magnetic order, or give one to a crystal that really has none."], "caution": "The crystal's structure or ground state is in some doubt; see the notes after the results.", "values": {"mean_charges_e": {"Cu": 1.29, "P": 3.87, "O": -1.45}, "mean_basin_volumes_Å3": {"Cu": 10.5, "P": 2.8, "O": 13.2}}, "structure": {"cell": {"a": 4.843, "b": 5.362, "c": 6.175, "alpha": 72.96, "beta": 87.22, "gamma": 68.59}, "sites": [["Cu", "1a", 0, 0, 0], ["Cu", "2i", 0.2727, 0.2189, 0.3183], ["P", "2i", 0.359, 0.3443, 0.7802], ["O", "2i", 0.1542, 0.6393, 0.6572], ["O", "2i", 0.2275, 0.2242, 0.0064], ["O", "2i", 0.3318, 0.661, 0.1682], ["O", "2i", 0.3759, 0.1411, 0.6377]], "relaxed_in": "r²SCAN", "starting_structure": "a calculated one from the Materials Project"}, "ground_state": {"method": "r²SCAN", "program": "our DFT code", "energy_above_hull_meV_per_atom": 0, "magnetic_order": "antiferromagnetic"}, "notes_on_the_results": {"notes": ["The remaining notes are on the crystal's structure and ground state.", "Without a U, the gap in r²SCAN of a compound with moments on an open d shell can be several times too narrow."]}, "run_times": {"this_property": ["Our DFT code, r²SCAN single point with Bader charges (26 atoms, 168 k-points, spin-polarised): 70 s on 16 vCPUs (Intel Xeon)."]}}